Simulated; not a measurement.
{"formula": "SrY2Si3O10", "space_group": "P-1", "property": "point defect", "of": {"defect": "Li on Sr's site"}, "method": {"name": "HSE06 supercell at one k-point, with the atoms held where r²SCAN left them after a search in PBEsol, and corrected for its size", "program": "VASP 6.6.1, with our DFT code for the band gap and the permittivities, and pydefect 0.10.1 for the correction", "known_error": "Only two deep acceptors' levels were checked, which were 0.06 and 0.13 eV deeper than measured; it binds localised holes less deeply than our study in r²SCAN, by up to 2 eV in the widest gaps."}, "notes": ["Charges from +1 to −1 were calculated, in a supercell of 64 atoms whose images lie 9.5 Å apart. There, at one mean-value k-point, away from Γ, VASP relaxed ten defect structures with PBEsol, and then, with r²SCAN, the best at each charge that the defect held. A relaxation stops, often at its first step in the second functional, once it is predicted to gain under 4 meV more in the first or 8 meV in the second, and that gain is counted. One that runs out of steps may have up to 50 meV left. The size correction (after Kumagai and Oba) uses a static permittivity of 8.7 to 11.2 by axis.", "Only the nearest neighbours are listed, so longer bonds may be left out.", "The remaining notes are on the crystal's structure and ground state.", "The gap in r²SCAN is typically 20 to 30% too narrow, by our tests."], "caution": "Some of these results are doubtful; see the notes after them.", "values": {"host_band_gap_eV": 6.82, "stable_charges": [0, -1], "further_charges_may_be_stable": true, "transition_levels": [{"charges": "0/-1", "above_valence_band_eV": 1.04, "below_conduction_band_eV": 5.78}]}, "structure": {"cell": {"a": 6.763, "b": 6.901, "c": 9.281, "alpha": 72.31, "beta": 86.39, "gamma": 88.05}, "sites": [["Sr", "2i", 0.0977, 0.4057, 0.3179], ["Y", "2i", 0.3406, 0.237, 0.6903], ["Y", "2i", 0.3609, 0.7458, 0.9927], ["Si", "2i", 0.1651, 0.8583, 0.3319], ["Si", "2i", 0.1726, 0.2272, 0.0412], ["Si", "2i", 0.3791, 0.755, 0.6273], ["O", "2i", 0.0303, 0.2781, 0.618], ["O", "2i", 0.0329, 0.7088, 0.0371], ["O", "2i", 0.1153, 0.0855, 0.2195], ["O", "2i", 0.2397, 0.8859, 0.4883], ["O", "2i", 0.2698, 0.5445, 0.7169], ["O", "2i", 0.3184, 0.3994, 0.0656], ["O", "2i", 0.3226, 0.1029, 0.9546], ["O", "2i", 0.3308, 0.7427, 0.2506], ["O", "2i", 0.3862, 0.8945, 0.7404], ["O", "2i", 0.4116, 0.2929, 0.4482]], "relaxed_in": "r²SCAN", "starting_structure": "a measured one from the Crystallography Open Database"}, "ground_state": {"method": "r²SCAN", "program": "our DFT code", "energy_above_hull_meV_per_atom": 0, "magnetic_order": "none"}, "notes_on_the_results": {"notes": ["VASP then ran HSE06 on two of the defect's structures and on the perfect cell, with the atoms held. Those are the states that were stable in r²SCAN or might become so, and the hybrid hasn't tested any other charge. The valence-band top is the perfect cell's highest level, moved by r²SCAN's step from its k-point to the true top, and the gap of 6.8 eV is HSE06's by our DFT code.", "As the Fermi level rises through the gap, the defect's charge goes from 0 to −1. (0/−1) lies 1.04 eV above the valence-band top and 5.78 eV below the conduction-band bottom. No positive state was found to be stable in the gap (but no starting structure put a second hole into the first one's distortion).", "Counting from the valence-band top, the study from r²SCAN's energies, in the same gap, has (0/−1) at 1.81 eV. That study's energy at a charge of 0 isn't plain r²SCAN's, whose self-interaction tends to spread a carrier. The trapped hole's energy is taken from its orbital, as calculated in the same structure without that carrier.", "At a charge of −1, it has 4 O at 1.92 to 2.80 Å, where Sr had 8 O at 2.49 to 2.85 Å (of which 4 O are now 2.97 to 3.47 Å away), and lies 1.0 Å off the site. At a charge of 0, with one unpaired electron and 74% of the atoms' spin on one O, it has 4 O at 1.90 to 2.83 Å, where Sr had 8 O at 2.49 to 2.85 Å (of which 4 O are now 2.96 to 3.45 Å away), and lies 1.0 Å off the site.", "With self-interaction taken out, the study in r²SCAN traps a hole 1.81 eV from the valence-band top, at a charge of 0. Methods can differ by half an eV or more on such a carrier, even on one structure.", "HSE06 often makes so wide a gap too narrow, by a few tenths of an eV or, in the widest, by over 2 eV, so levels may lie further from one edge or both than is given, and one just inside the true gap may be missed."]}, "run_times": {"this_property": ["Our DFT code, r²SCAN single point (32 atoms, 24 k-points): 6 s on 16 vCPUs (AMD EPYC).", "Our DFT code, HSE06 single point with band energies (32 atoms, 18 k-points, bands at 1 k-point): 2.8 min on 16 vCPUs (AMD EPYC).", "Our DFT code, r²SCAN single point with band energies (32 atoms, 54 k-points, bands at 4 k-points): 13 s on 16 vCPUs (Intel Xeon).", "Our DFT code, r²SCAN DFPT Γ-point phonons, permittivity and Born charges with their ground state (32 atoms, 24 k-points, further k-points of its own for the field's response): 86 s on 16 vCPUs (AMD EPYC).", "pydefect, finite-size charge corrections, 26 runs: 1 to 3 s each on 4 vCPUs, summing to 64 s.", "Its runs, timed or not, include those on the perfect crystal, and the semilocal search for the defect's structures."]}}